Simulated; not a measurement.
{"formula": "Ag4SF4", "space_group": "C2/m", "property": "relaxed structure and formation energy", "method": {"name": "r²SCAN", "program": "dft", "known_error": "On oxides and halides in our tests, it missed measured formation enthalpies by 0.07 eV per atom and volumes by 1% on average. Its competing phases and elements may have used any of our builds. Put on one zero, their energies agreed within 0.13 meV per atom in nine of ten, but about one magnetic run in fifty ended in another state."}, "notes": ["A learned potential took the relaxation's first steps, and DFT finished it. No distortion of lower symmetry was looked for, except any that an order of spins or orbitals brings, so the crystal may be unstable against one.", "The hull is built from a list of measured and predicted phases of these elements, in the same method. Most of those were relaxed by a learned potential and then loosely by DFT, which in a few left the potential's cell as it was.", "In our tests the cohesive energies of 22 transition metals missed by 0.4 eV per atom on average, and a compound carries its elements' errors in proportion.", "The states at the Fermi level are averaged over about 0.1 eV.", "A label such as Ag1 counts that element's sites, in the structure's order.", "The formation energy is relative to fcc Ag, orthorhombic S₈ and F₂ molecules.", "Our list of phases has no other structure of this formula, so none was compared."], "values": {"formation_energy_eV_per_atom": -1.008, "energy_above_hull_meV_per_atom": 65, "cohesive_energy_eV_per_atom": 3.0, "band_gap_eV": 0.0, "states_at_fermi_level_per_eV_per_atom": 0.44, "unenhanced_sommerfeld_coefficient_mJ_per_K2_per_mol_of_atoms": 1.04, "density_g_per_cm3": 6.21, "volume_Å3_per_atom": 16.03, "magnetic_order": "none", "dimensions_of_bonding": 3, "is_polar": false, "nearest_neighbours_Å": {"Ag–F": 2.19, "Ag–S": 2.44}, "neighbours": {"Ag1": "5 F (1 at 2.19, 2 at 2.40 and 2 at 2.50 Å) and 1 S at 2.44 Å [AgF₅S octahedron, uneven bonds, angles 82 to 93°]", "Ag2": "4 F (2 at 2.28, 1 at 2.44 and 1 at 2.66 Å) and 2 S at 2.51 Å [AgF₄S₂ octahedron, uneven bonds, angles 83 to 100°]", "S": "6 Ag (2 at 2.44 and 4 at 2.51 Å)", "F1": "5 Ag (2 at 2.28, 2 at 2.50 and 1 at 2.66 Å)", "F2": "4 Ag (1 at 2.19, 2 at 2.40 and 1 at 2.44 Å)"}, "shortest_distances_of_other_pairs_Å": {"Ag–Ag": 3.33}, "lowest_mixture_of_other_formulas": [{"formula": "Ag3SF2", "space_group": "Immm", "share_of_atoms": 0.485, "formation_energy_eV_per_atom": -0.845, "structure_is_from": "Alexandria"}, {"formula": "Ag2F", "space_group": "P-3m1", "share_of_atoms": 0.303, "formation_energy_eV_per_atom": -0.847, "structure_is_from": "the Materials Project"}, {"formula": "SF6", "space_group": "P-3m1", "share_of_atoms": 0.212, "formation_energy_eV_per_atom": -1.915, "structure_is_from": "the Materials Project"}], "energy_above_that_mixture_meV_per_atom": 65}, "structure": {"cell": {"a": 11.716, "b": 3.418, "c": 8.351, "beta": 120.37}, "sites": [["Ag", "4i", 0.2067, 0, 0.2965], ["Ag", "4i", 0.4127, 0, 0.132], ["S", "2a", 0, 0, 0], ["F", "4i", 0.1878, 0, 0.8065], ["F", "4i", 0.3728, 0, 0.5825]], "relaxed_in": "r²SCAN", "before_relaxation": {"source": "a calculated one from the Alexandria database", "space_group": "C2/m", "cell": {"a": 11.949, "b": 3.483, "c": 8.492, "beta": 120.58}, "sites": [["Ag", "4i", 0.2078, 0, 0.2961], ["Ag", "4i", 0.414, 0, 0.1287], ["S", "2a", 0, 0, 0], ["F", "4i", 0.1853, 0, 0.8096], ["F", "4i", 0.3716, 0, 0.5858]]}}, "notes_on_the_results": {"notes": ["Through its 1 S and 5 F, Ag1 shares edges with 9 Ag, and corners with 4 Ag (Ag–F/S–Ag 167 to 180°). Through its 2 S and 4 F, Ag2 shares edges with 10 Ag, and corners with 5 Ag (Ag–F/S–Ag 167 to 180°).", "No lower state came from starting with parallel or opposed spins."]}, "run_times": {"relaxation_and_ground_state": ["The learned potential PET-MAD, first guess at the structure, which DFT may not use (9 atoms): 12 s on 4 vCPUs (Intel Xeon).", "r²SCAN single point, 4 runs (9 atoms): from 8 s (240 k-points, light settings) to 23 s (81 k-points, spin-polarised) on 4 vCPUs (AMD EPYC), summing to 50 s.", "r²SCAN single point, 14 runs: from 5 s (9 atoms, 240 k-points, spin-polarised, light settings) to 21 s (18 atoms, 120 k-points, spin-polarised, light settings) on 16 vCPUs (AMD EPYC), summing to 2.6 min.", "r²SCAN relaxation (9 atoms, 288 k-points, 9 steps): 17 s on 16 vCPUs (AMD EPYC).", "r²SCAN single point with band energies (9 atoms, 300 k-points, bands at 404 k-points): 12 s on 16 vCPUs (AMD EPYC).", "Together these used 54 vCPU-minutes."]}}